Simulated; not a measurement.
{"formula": "TiCuGa", "space_group": "P6_3/mmc", "property": "optical response and colour of a metal", "method": {"name": "r²SCAN", "program": "dft", "known_error": "In our tests on 21 metals, its reflectance near 633 nm missed the measured one by 4 percentage points in the median, but by 19 to 28 in copper, TiN and AuAl₂, and in an earlier test by 38 in VN."}, "notes": ["The spectrum is that of independent particles, without local fields or spin–orbit coupling. The free electrons' damping isn't calculated, but taken as 0.1 eV. The transitions between bands are smeared by 0.1 eV, and their lifetimes, which would smooth peaks and dips, are left out.", "A reflectance is a flat surface's at normal incidence, and the colour is that of its mirror reflection in daylight. They and ε are means over polarisations. The film is free-standing and has that mean ε, and the sunlight is AM1.5G. The sphere is far smaller than the wavelength, and a value for a range is a mean over photon energy.", "The lowest plasmon is taken as the first energy at which ε₁ rises through zero with an ε₂ under 2, or under 5 if that zero is sharp. The strongest peak of energy loss can lie far higher. Over 8 eV ε₁ often grazes zero, so the plasmon can be many eV wide, and another zero could have counted. Its energy hasn't been tested against measurement.", "The remaining notes are on the crystal's structure and ground state.", "r²SCAN can give a metal moments that are too large, or that the real one lacks, and can choose the wrong order."], "caution": "Some of these results are doubtful; see the notes after them.", "structure": {"cell": {"a": 4.159, "c": 5.748}, "sites": [["Ti", "2a", 0, 0, 0], ["Cu", "2c", "1/3", "2/3", 0.25], ["Ga", "2d", "1/3", "2/3", 0.75]], "relaxed_in": "r²SCAN", "starting_structure": "a calculated one from the Alexandria database"}, "values": {"unscreened_plasma_energy_of_free_electrons_eV": 3.47, "polarisation_of_plasmon_and_onset": "along c", "lowest_plasmon_eV": 15.56, "interband_onset_eV": null, "reflectance_percent": {"450 nm": 44, "550 nm": 48, "633 nm": 52, "650 nm": 53}, "permittivity_at_633_nm": {"ε1": 0.84, "ε2": 19}, "interband_ε2": {"0.5 eV": 24, "0.75 eV": 27, "1 eV": 28, "1.25 eV": 22, "1.5 eV": 24, "2 eV": 18, "3 eV": 11, "5 eV": 18}, "colour_CIELAB": {"L*": 75, "a*": 1, "b*": 5, "C*": 5}, "sunlight_absorbed_by_an_opaque_piece_percent": 48, "daylight_through_a_10_nm_film_percent": 28, "width_of_hyperbolic_range_eV": null, "absorption_of_a_small_sphere_in_water_um2_per_um3": {"400 to 700 nm": 16, "700 to 1350 nm": 4.9}, "mean_interband_ε2_from_800_to_2500_nm": 25}, "ground_state": {"method": "r²SCAN", "program": "dft", "energy_above_hull_meV_per_atom": 0, "magnetic_order": "antiferromagnetic"}, "notes_on_the_results": {"notes": ["The free electrons' plasma energy is 3.47 eV (2.5 across c and 4.9 along c). The plasmon is given for light polarised along c, where the crystal conducts best. That polarisation's ε₁ first rises through zero at 2.80 eV, but with an ε₂ of 10 that is too damped to count as a plasmon. The lowest zero that is sharp, or has little loss, is the plasmon at 15.56 eV.", "Up to 8 eV, the mean ε₂ of the transitions between bands has local peaks of 30 at 0.9 eV and 19 at 4.9 eV. For light polarised along c, the ε₂ of the transitions between bands is already over 1 at 0.3 eV, the lowest energy that is looked at, so no onset is given. A clear window, in which it stays under 1 just above the plasmon, is looked for only where the plasmon lies under 5 eV.", "At 633 nm, by axis, ε is 2.2 + 20i across c and −1.8 + 17i along c. Depending on the polarisation, it reflects 52% across c and 53% along c, a contrast of 2 points by the unrounded values.", "The absorption of a small sphere of it in water has no strong, clear peak between 0.5 and 5 eV. The sphere's plasmon needs ε₁ near −3.5 and a small ε₂.", "From 0.44 eV to 2.80 eV, ε₁ is negative for one polarisation and positive for another, and that is the widest of several such stretches. But to count as hyperbolic it has to be larger in size than ε₂ in both, and no such range is 0.05 eV wide. Within that stretch it comes nearest at 0.66 eV, where ε is 19 + 25i across c and −28 + 33i along c.", "r²SCAN puts the filled d bands of Cu too high, so any transitions from them begin too low, in a true metal by some tenths of an eV. These are the figures of the magnetic order that is given, and can change much with that order. The plasma energy and colour can be far off if the moments are false. Its magnetic order, with its orbitals, has less symmetry than the structure, and so adds to any difference between polarisations. Domains, or warmth, would average that part out.", "The order of its spins splits polarisations that the structure makes alike, so its contrast between polarisations and any hyperbolic range may owe something to that order, and aren't given as values."]}, "run_times": {"this_property": ["r²SCAN single point with independent-particle optics (12 atoms, 648 k-points, 74 empty bands, k·p interpolation between the k-points, spin-polarised): 36 min on 16 vCPUs (AMD EPYC)."]}}